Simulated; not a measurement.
{"formula": "Pd2Pt3Zn3", "space_group": "Immm", "property": "plasma frequency and Fermi velocity", "method": {"name": "r²SCAN", "program": "The DFT code and BoltzTraP2 26.3.1", "known_error": "In our tests on 28 metals, its plasma frequencies missed the measured ones by 13% in the median and were mostly too high, most of all in the magnets Fe and FeSn, at 1.7 and 2.6 times the measured."}, "notes": ["BoltzTraP2 interpolated the bands from 6084 irreducible k-points. The sums over the Fermi surface are at 300 K, without spin–orbit coupling. The plasma frequency is Drude's, unscreened. All electrons are taken to have one mean free path λ, which isn't calculated. Correlations that make electrons heavier are left out."], "values": {"plasma_frequency_eV": 4.41, "rms_fermi_velocity_1e5_m_per_s": 5.34, "resistivity_times_mean_free_path_1e-16_ohm_m2": 15.6, "lowest_plasma_frequency_eV": 3.77, "highest_plasma_frequency_eV": 5.15, "resistivity_times_mean_free_path_along_best_axis_1e-16_ohm_m2": 13.2, "resistivity_times_mean_free_path_along_worst_axis_1e-16_ohm_m2": 22.4}, "structure": {"cell": {"a": 3.671, "b": 4.033, "c": 15.609}, "sites": [["Pd", "4i", 0, 0, 0.2438], ["Pt", "2a", 0, 0, 0], ["Pt", "4j", 0.5, 0, 0.3781], ["Zn", "2c", 0.5, 0.5, 0], ["Zn", "4j", 0.5, 0, 0.1271]], "relaxed_in": "r²SCAN", "starting_structure": "a calculated one from the Alexandria database"}, "ground_state": {"method": "r²SCAN", "program": "dft", "energy_above_hull_meV_per_atom": 33, "magnetic_order": "none"}, "notes_on_the_results": {"notes": ["The plasma frequency is 5.15 eV along a, 4.19 along b and 3.77 along c, with a root mean square of 4.41. On their own k-mesh, these sums have 0.38 states per eV and atom at the Fermi level.", "The resistivity times λ is 13.2 × 10⁻¹⁶ Ω m² along a, 13.8 along b and 22.4 along c, with a harmonic mean of 15.6."]}, "run_times": {"this_property": ["r²SCAN single point with band energies (8 atoms, 384 k-points, bands at 128 k-points): 24 s on 4 vCPUs (AMD EPYC).", "r²SCAN single point with band energies, 13 runs (8 atoms, 384 k-points): from 12 s (bands at 278 k-points) to 23 s (bands at 1,217 k-points) on 16 vCPUs, summing to 3.7 min.", "BoltzTraP2, band interpolation and Boltzmann transport, 4 runs (8 atoms, 5 bands): from 7 s (278 irreducible k-points) to 25 s (1,972 irreducible k-points) on 4 vCPUs (AMD EPYC), summing to 51 s.", "BoltzTraP2, band interpolation and Boltzmann transport (8 atoms, 5 bands, 6,084 irreducible k-points): 2.2 min on 32 vCPUs (Intel Xeon).", "Together these used 2.2 vCPU-hours."]}}